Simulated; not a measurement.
{"formula": "ZnCo2O4", "space_group": "Fd-3m", "property": "band gap under pressure", "method": {"name": "r²SCAN+U (U = 2.3 eV on Co), from cells of slightly less and more volume with the shape and atoms relaxed, at 0 K", "program": "dft", "known_error": "In our tests of r²SCAN on nine mostly stiff crystals without moments, the gap's dE/d ln V was on average 1.0 eV from the measured one and its dE/dP 7 meV per GPa, though a soft crystal's error per GPa can be many times that."}, "notes": ["The remaining notes are on the crystal's structure and ground state.", "In a compound of low-spin Fe, Co or Ni without moments, the gap in r²SCAN+U can be too wide as well as too narrow."], "structure": {"origin_choice": 2, "cell": {"a": 8.068}, "sites": [["Zn", "8a", 0.125, 0.125, 0.125], ["Co", "16d", 0.5, 0.5, 0.5], ["O", "32e", 0.2638, 0.2638, 0.2638]], "relaxed_in": "r²SCAN+U (U = 2.3 eV on Co)", "starting_structure": "a guess, made by putting other elements into another crystal's structure, and relaxing or resizing it with learned potentials"}, "values": {"gap_slope_with_pressure_meV_per_GPa": 6.6, "gap_slope_with_log_volume_eV": -1.52, "least_direct_gap_slope_with_log_volume_eV": -1.43, "hydrostatic_bulk_modulus_GPa": 230}, "ground_state": {"method": "r²SCAN+U", "program": "dft", "energy_above_hull_meV_per_atom": 0, "band_gap_eV": 2.62, "magnetic_order": "none"}, "notes_on_the_results": {"notes": ["With 2% less and more volume (steps of 0.02 in ln V), and the shape and atoms relaxed, the pressure changes by +4.80 and −4.39 GPa, which is a bulk modulus of 230 GPa.", "The r²SCAN+U gap changes by +30 meV when squeezed and by −30 meV when stretched, so dE/d ln V is −1.52 eV and dE/dP is 6.6 meV per GPa.", "The least direct gap changes by +29 meV when squeezed and by −29 meV when stretched, so its dE/d ln V is −1.43 eV and its dE/dP is 6.2 meV per GPa.", "The remaining notes are on the crystal's structure and ground state.", "The crystal's relaxation began in space group I4_1/amd with 14 atoms in the primitive cell, and ended within 0.03 Å of the higher symmetry of space group Fd-3m."]}, "run_times": {"this_property": ["r²SCAN+U relaxation in a fixed cell, 5 runs (14 atoms, 7×7×7 k-mesh): from 6 s (1 step) to 11 s (3 steps) on 16 vCPUs (AMD EPYC), summing to 42 s.", "r²SCAN+U single point with band energies, 3 runs (14 atoms, 7×7×7 k-mesh, bands at 41 k-points): 12 to 14 s each on 4 vCPUs (AMD EPYC), summing to 40 s.", "Together these used 14 vCPU-minutes."]}}